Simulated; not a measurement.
{"formula": "VAgAl", "space_group": "P4/nmm", "property": "electric field gradients and quadrupole couplings", "method": {"name": "r²SCAN", "program": "dft", "known_error": "In our tests on 74 crystals, 83 quadrupole couplings of various elements lay typically 10% from the measured ones, and within 25% four times in five, though small ones can be far off."}, "notes": ["The gradients are for atoms at rest. Vzz is the tensor's principal value of largest size. A coupling is the size of eQVzz/h, for the isotope's tabulated quadrupole moment Q (Stone, IAEA, INDC(NDS)-0833, 2021)."], "caution": "Some of these results are doubtful; see the notes after them.", "values": {"sites": {"V": {"Vzz_1e21_V_per_m2": 4.63, "asymmetry": 0.0, "isotope": "51V", "quadrupole_coupling_size_MHz": 5.83, "highest_NQR_line_MHz": 1.25}, "Ag": {"Vzz_1e21_V_per_m2": -4.41, "asymmetry": 0.0}, "Al": {"Vzz_1e21_V_per_m2": -0.71, "asymmetry": 0.0, "Vzz_axis": "along c (towards a neighbouring V)", "isotope": "27Al", "quadrupole_coupling_size_MHz": 2.53, "highest_NQR_line_MHz": 0.759}}}, "structure": {"origin_choice": 2, "cell": {"a": 3.121, "c": 9.331}, "sites": [["V", "2c", 0.25, 0.25, 0.0599], ["Ag", "2c", 0.25, 0.25, 0.3969], ["Al", "2c", 0.25, 0.25, 0.7721]], "relaxed_in": "r²SCAN", "starting_structure": "a calculated one from the Alexandria database"}, "ground_state": {"method": "r²SCAN", "program": "dft", "energy_above_hull_meV_per_atom": 66, "magnetic_order": "none"}, "notes_on_the_results": {"notes": ["By Löwdin's projections, Al's p orbital along the axis of Vzz holds 0.94 electrons, and the two across it 0.85 each on average. These counts move charge from anions to cations, so they compare only between sites with like neighbours, and to about 0.03 electron. In our tests an imbalance of under 0.2 electron followed the gradient poorly.", "At V and Ag, a coarser mesh of k-points may change the gradient by up to a quarter, or by 0.04 × 10²¹ V/m² where it is small."]}, "run_times": {"this_property": ["r²SCAN single point with electric field gradients (6 atoms, 4,056 k-points): 9 s on 16 vCPUs (AMD EPYC).", "r²SCAN single point with electric field gradients (6 atoms, 2,000 k-points): 17 s on 4 vCPUs (AMD EPYC).", "r²SCAN single point (6 atoms, 968 k-points): 13 s on 4 vCPUs (AMD EPYC).", "Together these used 4.4 vCPU-minutes."]}}